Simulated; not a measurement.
{"formula": "Sr4Bi3", "space_group": "I-43d", "property": "orbital make-up of the electronic states", "method": {"name": "r²SCAN+rVV10, with Löwdin's projections of the states", "program": "our DFT code", "known_error": "In our tests on 61 crystals, our DFT code and VASP agreed within 0.05 eV on a centre and 1 point on a share nine times in ten, but another choice of orbitals often changes a share by 10 to 60% of itself, and typically moves a centre by 0.1 eV, or by 0.3 for an early metal's d and 0.7 for a metal's p."}, "notes": ["Our DFT code projects the states on free atoms' orbitals, made orthogonal by Löwdin's method, and our own script averages over energy, so counts and shares are approximate.", "A shell's centre is the mean energy of the middle 80% of its filled states, over all its element's atoms, and its marks are the means around their 10% and 90% points. Its count includes its share of the bonds, so a formally empty shell has one too.", "Energies are from the Fermi level, and states are counted down to −17 eV. A shell may have gaps between its marks, so its centre is a mean and needn't be a level. Weight in a distant band can pull a mark far out, and the centre too.", "Densities of states are of both spins, and are converged to about 5%, except beside narrow peaks and in dips. Those at the Fermi level are averaged over about 0.1 eV, so beside a steep edge they take in its tail.", "The rest of the states lies in shells that aren't named, such as most elements' outer s, or in no orbital, as between the atoms. Most metals' empty p shells aren't projected on, so their neighbours' counts and shares take in part of that weight.", "The empty d shell of Sr is projected on for the shares, and not for the counts.", "The d shell of Sr is wide enough to take in part of the neighbours' states, so its weight at the Fermi level can be too high.", "These states are calculated without spin–orbit coupling, which would split Bi 6p.", "The remaining notes are on the crystal's structure and ground state.", "A real form can lie above another if it is made at high pressure or temperature. DFT can also misrank two forms, as r²SCAN puts rutile above anatase, and hcp Co above bcc."], "caution": "The crystal's structure or ground state is in some doubt; see the notes after the results.", "values": {"filled_shells": {"Bi 6s": {"electrons_per_atom": 1.8, "centre_eV": -9.69, "lower_mark_eV": -9.9, "upper_mark_eV": -9.5}, "Bi 6p": {"electrons_per_atom": 4.8, "centre_eV": -1.04, "lower_mark_eV": -2.2, "upper_mark_eV": -0.2}}, "states_at_the_fermi_level_per_eV_per_atom": 0.81, "mean_states_per_eV_per_atom_in_ranges_from_the_fermi_level": {"−1.5 to 0 eV": 1.09, "−0.3 to 0 eV": 0.92, "0 to 0.3 eV": 0.41, "0 to 1.5 eV": 0.096}, "shares_at_the_fermi_level_percent": {"Bi 6p": 72, "Sr 4d": 25, "the rest": 3}, "states_at_the_fermi_level_per_eV_per_atom_of_its_element": {"Sr 4d": 0.35, "Bi 6s": 0.006, "Bi 6p": 1.36}}, "structure": {"cell": {"a": 10.104}, "sites": [["Sr", "16c", 0.0731, 0.0731, 0.0731], ["Bi", "12a", 0.375, 0, 0.25]], "relaxed_in": "r²SCAN+rVV10", "starting_structure": "a measured one from the Crystallography Open Database"}, "ground_state": {"method": "r²SCAN+rVV10", "program": "our DFT code", "energy_above_hull_meV_per_atom": 22, "magnetic_order": "none"}, "notes_on_the_results": {"notes": ["Within 1.5 eV of the Fermi level the density of states, per eV and atom and averaged over about 0.1 eV, is highest (1.68) at −0.35 eV. It stays above half of that from −0.78 to −0.23 eV. Within 1.5 eV of the Fermi level it is lowest (0.000) at +1.25 eV.", "The remaining notes are on the crystal's structure and ground state.", "The crystal lies 22 meV per atom above another structure of this formula, one built by analogy with a form of Sr₄As₃, in space group Pbam.", "Spin–orbit coupling takes the ground state's density of states at the Fermi level from 0.81 to 0.40 per eV per atom. So large a change may come from a sharp peak, and is then unreliable."]}, "run_times": {"this_property": ["Our DFT code, r²SCAN+rVV10 single point with density of states, 2 runs (14 atoms, 5×5×5 k-mesh, 9×9×9 k-mesh for the density of states): 30 to 35 s each on 16 vCPUs (AMD EPYC).", "Of these, the runs added for the analysis of the shells (methods run: r²SCAN+rVV10) used 9.3 vCPU-minutes.", "Of these, the runs added for the analysis of the Fermi level (methods run: r²SCAN+rVV10) used 8.0 vCPU-minutes.", "A calculation may also rest on runs that weren't added for it."]}}